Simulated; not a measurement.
{"series": "Pairs of H in oxygen vacancies in amorphous In–Ga–Zn oxide (In:Ga:Zn = 2:3:1)", "what_changes": "the site, named by the metals about the O that was taken out", "about": "These values are gathered from the members' own records, and the series may have further members that aren't given here. A pair of members is compared in the methods that have both. The methods disagree on it if two put it in opposite orders, each by more than any stated margin, and it's otherwise too close to tell if one is within that margin. Signs are counted likewise. A percentage is null where the mean size is within the margin. Agreement between methods doesn't show that they're right.", "quantities": [{"quantity": "the level (+2/0) from the conduction edge, in eV", "methods_and_checks": ["Plane-wave PAW DFT, in periodic amorphous cells of about 72 metal atoms that a learned potential quenched and r²SCAN relaxed. r²SCAN found the structures, and the hybrids are single points there. DD-PBE0 has 1/ε∞ of exact exchange, and HISS is a double range-separated hybrid. \"HSE06, relaxed\" is no single point, but has each structure converged again in HSE06. At each charge DFT relaxed starting structures about the site, and for a full shell that stayed there a learned potential proposed more. The lowest form at the site was taken, which needn't be the lowest in the cell. Where hops were searched, it then settled, step by step, into any lower minimum that it reaches with its electrons kept, either over less than 0.2 eV or, if that minimum is no hop away, by a way no higher than its lowest hop. Values are for the settled form unless they say otherwise. At charge 0 only forms with both H on metals were searched, and others may lie lower. At +2, which was searched less widely, the pair is H₂, or one H on metal with a hydroxyl near it. A formation energy has the Fermi level at the conduction edge, counts O from ½O₂ and H from ½H₂ at rest, and has Kumagai and Oba's correction for a charge's images. A level (q/q′) is the Fermi level at which those charges tie. Levels are counted from the same method's conduction edge in the perfect cell, with its atoms at rest, so a negative one is in the gap and a positive one in the band. A site that has no such form, as one that traps nothing, has no value. From each method's conduction edge, 29 levels lay on average 0.57 eV higher in r²SCAN than in the RPA with G₀W₀'s edge, and 0.40 higher in HSE06 (19 and 14% of G₀W₀'s gap). DD-PBE0's and HISS's differed from the RPA's by 2 and 5% of it (root mean squares), though their gaps are 17% wider. In a larger sample r²SCAN's offset from the RPA was about 60% greater in Ga₂O₃ than in In-rich films, and HSE06's 35% (from seven and eight levels), so both probably understate a fall in levels with Ga. Shallow forms may ionise in a larger cell, and are commonest in films with little Ga. We found no measured thermodynamic level or formation energy of this defect in an amorphous film, so those and their trends with composition are unchecked. HSE06's gap of amorphous InGaZnO₄ is 21% under measured ones, and DD-PBE0's and HISS's are 8 to 9% over."], "members": [{"member": "cell 1, site 82 (In2GaZn)", "r²SCAN": 0.77, "HSE06": 0.65, "DD-PBE0": 0.22, "HISS": 0.29, "HSE06, relaxed": 0.61}, {"member": "cell 2, site 93 (InGa2)", "r²SCAN": 0.84, "HSE06": 0.7, "DD-PBE0": 0.28, "HISS": 0.35, "HSE06, relaxed": 0.67}, {"member": "cell 3, site 127 (InGa2Zn)", "r²SCAN": 0.59, "HSE06": 0.42, "DD-PBE0": -0.01, "HISS": 0.02, "HSE06, relaxed": 0.35}, {"member": "cell 4, site 168 (In2Ga)", "r²SCAN": 0.47, "HSE06": 0.26, "DD-PBE0": -0.18, "HISS": -0.16, "HSE06, relaxed": 0.23}, {"member": "cell 5, site 104 (InGa2)", "note": "Its defect led to a lower form of the cell.", "r²SCAN": 0.55, "HSE06": 0.35, "DD-PBE0": -0.09, "HISS": -0.05, "HSE06, relaxed": 0.33}, {"member": "cell 6, site 72 (InGa2)", "r²SCAN": 0.65, "HSE06": 0.51, "DD-PBE0": 0.08, "HISS": 0.18, "HSE06, relaxed": 0.48}, {"member": "cell 7, site 124 (InGa2)", "r²SCAN": 0.88, "HSE06": 0.68, "DD-PBE0": 0.25, "HISS": 0.28, "HSE06, relaxed": 0.61}, {"member": "cell 8, site 137 (In2Ga2)", "r²SCAN": 0.69, "HSE06": 0.44, "DD-PBE0": 0.0, "HISS": -0.01, "HSE06, relaxed": 0.38}], "agreement": {"margin": 0.05, "all methods": {"on_each_member's_sign": {"agree": 4, "disagree": 2, "too_close_to_tell": 2}, "on_each_pair's_order": {"agree": 21, "disagree": 0, "too_close_to_tell": 7}}, "HSE06 against r²SCAN": {"on_each_member's_sign": {"agree": 8, "disagree": 0}, "on_each_pair's_order": {"agree": 22, "disagree": 0, "too_close_to_tell": 6}, "mean_difference": -0.179, "mean_absolute_difference_as_percent_of_the_mean_size": 26.3, "mean_absolute_difference_in_changes_between_members_as_percent_of_their_mean_size": 30.0}, "DD-PBE0 against r²SCAN": {"on_each_member's_sign": {"agree": 4, "disagree": 2, "too_close_to_tell": 2}, "on_each_pair's_order": {"agree": 23, "disagree": 0, "too_close_to_tell": 5}, "mean_difference": -0.611, "mean_absolute_difference_as_percent_of_the_mean_size": 89.9, "mean_absolute_difference_in_changes_between_members_as_percent_of_their_mean_size": 34.1}, "HISS against r²SCAN": {"on_each_member's_sign": {"agree": 4, "disagree": 1, "too_close_to_tell": 3}, "on_each_pair's_order": {"agree": 22, "disagree": 0, "too_close_to_tell": 6}, "mean_difference": -0.568, "mean_absolute_difference_as_percent_of_the_mean_size": 83.5, "mean_absolute_difference_in_changes_between_members_as_percent_of_their_mean_size": 55.5}, "HSE06, relaxed against r²SCAN": {"on_each_member's_sign": {"agree": 8, "disagree": 0}, "on_each_pair's_order": {"agree": 22, "disagree": 0, "too_close_to_tell": 6}, "mean_difference": -0.223, "mean_absolute_difference_as_percent_of_the_mean_size": 32.7, "mean_absolute_difference_in_changes_between_members_as_percent_of_their_mean_size": 36.3}}}, {"quantity": "the level (+2/0) from the conduction edge once each charge has made the most downhill of its lowest few hops, if any, in eV", "methods_and_checks": ["Plane-wave PAW DFT, in periodic amorphous cells of about 72 metal atoms that a learned potential quenched and r²SCAN relaxed. r²SCAN found the structures, and the hybrids are single points there. DD-PBE0 has 1/ε∞ of exact exchange, and HISS is a double range-separated hybrid. \"HSE06, relaxed\" is no single point, but has each structure converged again in HSE06. At each charge DFT relaxed starting structures about the site, and for a full shell that stayed there a learned potential proposed more. The lowest form at the site was taken, which needn't be the lowest in the cell. Where hops were searched, it then settled, step by step, into any lower minimum that it reaches with its electrons kept, either over less than 0.2 eV or, if that minimum is no hop away, by a way no higher than its lowest hop. Values are for the settled form unless they say otherwise. At charge 0 only forms with both H on metals were searched, and others may lie lower. At +2, which was searched less widely, the pair is H₂, or one H on metal with a hydroxyl near it. A formation energy has the Fermi level at the conduction edge, counts O from ½O₂ and H from ½H₂ at rest, and has Kumagai and Oba's correction for a charge's images. A level (q/q′) is the Fermi level at which those charges tie. Levels are counted from the same method's conduction edge in the perfect cell, with its atoms at rest, so a negative one is in the gap and a positive one in the band. A site that has no such form, as one that traps nothing, has no value. From each method's conduction edge, 29 levels lay on average 0.57 eV higher in r²SCAN than in the RPA with G₀W₀'s edge, and 0.40 higher in HSE06 (19 and 14% of G₀W₀'s gap). DD-PBE0's and HISS's differed from the RPA's by 2 and 5% of it (root mean squares), though their gaps are 17% wider. In a larger sample r²SCAN's offset from the RPA was about 60% greater in Ga₂O₃ than in In-rich films, and HSE06's 35% (from seven and eight levels), so both probably understate a fall in levels with Ga. Shallow forms may ionise in a larger cell, and are commonest in films with little Ga. We found no measured thermodynamic level or formation energy of this defect in an amorphous film, so those and their trends with composition are unchecked. HSE06's gap of amorphous InGaZnO₄ is 21% under measured ones, and DD-PBE0's and HISS's are 8 to 9% over."], "members": [{"member": "cell 1, site 82 (In2GaZn)", "r²SCAN": 0.77, "HSE06": 0.65, "DD-PBE0": 0.22, "HISS": 0.29, "HSE06, relaxed": 0.61}, {"member": "cell 2, site 93 (InGa2)", "r²SCAN": 0.84, "HSE06": 0.7, "DD-PBE0": 0.28, "HISS": 0.35, "HSE06, relaxed": 0.67}, {"member": "cell 3, site 127 (InGa2Zn)", "r²SCAN": 0.59, "HSE06": 0.42, "DD-PBE0": -0.01, "HISS": 0.02, "HSE06, relaxed": 0.35}, {"member": "cell 4, site 168 (In2Ga)", "r²SCAN": 0.27, "HSE06": 0.08, "DD-PBE0": -0.34, "HISS": -0.25, "HSE06, relaxed": 0.04}, {"member": "cell 5, site 104 (InGa2)", "note": "Its defect led to a lower form of the cell.", "r²SCAN": 0.55, "HSE06": 0.35, "DD-PBE0": -0.09, "HISS": -0.05, "HSE06, relaxed": 0.33}, {"member": "cell 6, site 72 (InGa2)", "r²SCAN": 0.6, "HSE06": 0.46, "DD-PBE0": 0.05, "HISS": 0.19, "HSE06, relaxed": 0.43}, {"member": "cell 7, site 124 (InGa2)", "r²SCAN": 0.88, "HSE06": 0.68, "DD-PBE0": 0.25, "HISS": 0.28, "HSE06, relaxed": 0.61}, {"member": "cell 8, site 137 (In2Ga2)", "r²SCAN": 0.69, "HSE06": 0.44, "DD-PBE0": 0.0, "HISS": -0.01, "HSE06, relaxed": 0.38}], "agreement": {"margin": 0.05, "all methods": {"on_each_member's_sign": {"agree": 3, "disagree": 2, "too_close_to_tell": 3}, "on_each_pair's_order": {"agree": 19, "disagree": 1, "too_close_to_tell": 8}}, "HSE06 against r²SCAN": {"on_each_member's_sign": {"agree": 8, "disagree": 0}, "on_each_pair's_order": {"agree": 20, "disagree": 0, "too_close_to_tell": 8}, "mean_difference": -0.176, "mean_absolute_difference_as_percent_of_the_mean_size": 27.2, "mean_absolute_difference_in_changes_between_members_as_percent_of_their_mean_size": 22.2}, "DD-PBE0 against r²SCAN": {"on_each_member's_sign": {"agree": 3, "disagree": 2, "too_close_to_tell": 3}, "on_each_pair's_order": {"agree": 21, "disagree": 0, "too_close_to_tell": 7}, "mean_difference": -0.604, "mean_absolute_difference_as_percent_of_the_mean_size": 93.1, "mean_absolute_difference_in_changes_between_members_as_percent_of_their_mean_size": 26.0}, "HISS against r²SCAN": {"on_each_member's_sign": {"agree": 4, "disagree": 1, "too_close_to_tell": 3}, "on_each_pair's_order": {"agree": 20, "disagree": 1, "too_close_to_tell": 7}, "mean_difference": -0.546, "mean_absolute_difference_as_percent_of_the_mean_size": 84.2, "mean_absolute_difference_in_changes_between_members_as_percent_of_their_mean_size": 47.4}, "HSE06, relaxed against r²SCAN": {"on_each_member's_sign": {"agree": 7, "disagree": 0, "too_close_to_tell": 1}, "on_each_pair's_order": {"agree": 20, "disagree": 0, "too_close_to_tell": 8}, "mean_difference": -0.221, "mean_absolute_difference_as_percent_of_the_mean_size": 34.1, "mean_absolute_difference_in_changes_between_members_as_percent_of_their_mean_size": 27.9}}}, {"quantity": "the formation energy at charge +2, in eV", "methods_and_checks": ["Plane-wave PAW DFT, in periodic amorphous cells of about 72 metal atoms that a learned potential quenched and r²SCAN relaxed. r²SCAN found the structures, and the hybrids are single points there. DD-PBE0 has 1/ε∞ of exact exchange, and HISS is a double range-separated hybrid. \"HSE06, relaxed\" is no single point, but has each structure converged again in HSE06. At each charge DFT relaxed starting structures about the site, and for a full shell that stayed there a learned potential proposed more. The lowest form at the site was taken, which needn't be the lowest in the cell. Where hops were searched, it then settled, step by step, into any lower minimum that it reaches with its electrons kept, either over less than 0.2 eV or, if that minimum is no hop away, by a way no higher than its lowest hop. Values are for the settled form unless they say otherwise. At charge 0 only forms with both H on metals were searched, and others may lie lower. At +2, which was searched less widely, the pair is H₂, or one H on metal with a hydroxyl near it. A formation energy has the Fermi level at the conduction edge, counts O from ½O₂ and H from ½H₂ at rest, and has Kumagai and Oba's correction for a charge's images. A level (q/q′) is the Fermi level at which those charges tie. Levels are counted from the same method's conduction edge in the perfect cell, with its atoms at rest, so a negative one is in the gap and a positive one in the band. A site that has no such form, as one that traps nothing, has no value. From each method's conduction edge, 29 levels lay on average 0.57 eV higher in r²SCAN than in the RPA with G₀W₀'s edge, and 0.40 higher in HSE06 (19 and 14% of G₀W₀'s gap). DD-PBE0's and HISS's differed from the RPA's by 2 and 5% of it (root mean squares), though their gaps are 17% wider. In a larger sample r²SCAN's offset from the RPA was about 60% greater in Ga₂O₃ than in In-rich films, and HSE06's 35% (from seven and eight levels), so both probably understate a fall in levels with Ga. Shallow forms may ionise in a larger cell, and are commonest in films with little Ga. We found no measured thermodynamic level or formation energy of this defect in an amorphous film, so those and their trends with composition are unchecked. HSE06's gap of amorphous InGaZnO₄ is 21% under measured ones, and DD-PBE0's and HISS's are 8 to 9% over."], "members": [{"member": "cell 1, site 82 (In2GaZn)", "r²SCAN": 2.45, "HSE06": 2.76, "DD-PBE0": 3.64, "HISS": 3.75, "HSE06, relaxed": 2.81}, {"member": "cell 2, site 93 (InGa2)", "r²SCAN": 1.67, "HSE06": 1.86, "DD-PBE0": 2.71, "HISS": 2.7, "HSE06, relaxed": 1.93}, {"member": "cell 3, site 127 (InGa2Zn)", "r²SCAN": 3.42, "HSE06": 3.64, "DD-PBE0": 4.5, "HISS": 4.55, "HSE06, relaxed": 3.78}, {"member": "cell 4, site 168 (In2Ga)", "r²SCAN": 2.7, "HSE06": 2.98, "DD-PBE0": 3.86, "HISS": 3.99, "HSE06, relaxed": 3.07}, {"member": "cell 5, site 104 (InGa2)", "note": "Its defect led to a lower form of the cell.", "r²SCAN": 2.94, "HSE06": 3.24, "DD-PBE0": 4.13, "HISS": 4.3, "HSE06, relaxed": 3.28}, {"member": "cell 6, site 72 (InGa2)", "r²SCAN": 3.15, "HSE06": 3.34, "DD-PBE0": 4.22, "HISS": 4.28, "HSE06, relaxed": 3.39}, {"member": "cell 7, site 124 (InGa2)", "r²SCAN": 2.54, "HSE06": 2.87, "DD-PBE0": 3.76, "HISS": 3.94, "HSE06, relaxed": 3.02}, {"member": "cell 8, site 137 (In2Ga2)", "r²SCAN": 2.88, "HSE06": 3.13, "DD-PBE0": 3.99, "HISS": 4.07, "HSE06, relaxed": 3.24}], "agreement": {"margin": 0.05, "all methods": {"on_each_member's_sign": {"agree": 8, "disagree": 0}, "on_each_pair's_order": {"agree": 25, "disagree": 0, "too_close_to_tell": 3}}, "HSE06 against r²SCAN": {"on_each_member's_sign": {"agree": 8, "disagree": 0}, "on_each_pair's_order": {"agree": 28, "disagree": 0}, "mean_difference": 0.259, "mean_absolute_difference_as_percent_of_the_mean_size": 9.5, "mean_absolute_difference_in_changes_between_members_as_percent_of_their_mean_size": 10.8}, "DD-PBE0 against r²SCAN": {"on_each_member's_sign": {"agree": 8, "disagree": 0}, "on_each_pair's_order": {"agree": 28, "disagree": 0}, "mean_difference": 1.13, "mean_absolute_difference_as_percent_of_the_mean_size": 41.7, "mean_absolute_difference_in_changes_between_members_as_percent_of_their_mean_size": 13.1}, "HISS against r²SCAN": {"on_each_member's_sign": {"agree": 8, "disagree": 0}, "on_each_pair's_order": {"agree": 26, "disagree": 0, "too_close_to_tell": 2}, "mean_difference": 1.23, "mean_absolute_difference_as_percent_of_the_mean_size": 45.2, "mean_absolute_difference_in_changes_between_members_as_percent_of_their_mean_size": 25.4}, "HSE06, relaxed against r²SCAN": {"on_each_member's_sign": {"agree": 8, "disagree": 0}, "on_each_pair's_order": {"agree": 26, "disagree": 0, "too_close_to_tell": 2}, "mean_difference": 0.346, "mean_absolute_difference_as_percent_of_the_mean_size": 12.7, "mean_absolute_difference_in_changes_between_members_as_percent_of_their_mean_size": 13.4}}}, {"quantity": "the formation energy at charge 0, in eV", "methods_and_checks": ["Plane-wave PAW DFT, in periodic amorphous cells of about 72 metal atoms that a learned potential quenched and r²SCAN relaxed. r²SCAN found the structures, and the hybrids are single points there. DD-PBE0 has 1/ε∞ of exact exchange, and HISS is a double range-separated hybrid. \"HSE06, relaxed\" is no single point, but has each structure converged again in HSE06. At each charge DFT relaxed starting structures about the site, and for a full shell that stayed there a learned potential proposed more. The lowest form at the site was taken, which needn't be the lowest in the cell. Where hops were searched, it then settled, step by step, into any lower minimum that it reaches with its electrons kept, either over less than 0.2 eV or, if that minimum is no hop away, by a way no higher than its lowest hop. Values are for the settled form unless they say otherwise. At charge 0 only forms with both H on metals were searched, and others may lie lower. At +2, which was searched less widely, the pair is H₂, or one H on metal with a hydroxyl near it. A formation energy has the Fermi level at the conduction edge, counts O from ½O₂ and H from ½H₂ at rest, and has Kumagai and Oba's correction for a charge's images. A level (q/q′) is the Fermi level at which those charges tie. Levels are counted from the same method's conduction edge in the perfect cell, with its atoms at rest, so a negative one is in the gap and a positive one in the band. A site that has no such form, as one that traps nothing, has no value. From each method's conduction edge, 29 levels lay on average 0.57 eV higher in r²SCAN than in the RPA with G₀W₀'s edge, and 0.40 higher in HSE06 (19 and 14% of G₀W₀'s gap). DD-PBE0's and HISS's differed from the RPA's by 2 and 5% of it (root mean squares), though their gaps are 17% wider. In a larger sample r²SCAN's offset from the RPA was about 60% greater in Ga₂O₃ than in In-rich films, and HSE06's 35% (from seven and eight levels), so both probably understate a fall in levels with Ga. Shallow forms may ionise in a larger cell, and are commonest in films with little Ga. We found no measured thermodynamic level or formation energy of this defect in an amorphous film, so those and their trends with composition are unchecked. HSE06's gap of amorphous InGaZnO₄ is 21% under measured ones, and DD-PBE0's and HISS's are 8 to 9% over."], "members": [{"member": "cell 1, site 82 (In2GaZn)", "r²SCAN": 3.99, "HSE06": 4.05, "DD-PBE0": 4.09, "HISS": 4.33, "HSE06, relaxed": 4.03}, {"member": "cell 2, site 93 (InGa2)", "r²SCAN": 3.35, "HSE06": 3.26, "DD-PBE0": 3.27, "HISS": 3.39, "HSE06, relaxed": 3.26}, {"member": "cell 3, site 127 (InGa2Zn)", "r²SCAN": 4.61, "HSE06": 4.48, "DD-PBE0": 4.48, "HISS": 4.59, "HSE06, relaxed": 4.48}, {"member": "cell 4, site 168 (In2Ga)", "r²SCAN": 3.64, "HSE06": 3.51, "DD-PBE0": 3.5, "HISS": 3.66, "HSE06, relaxed": 3.52}, {"member": "cell 5, site 104 (InGa2)", "note": "Its defect led to a lower form of the cell.", "r²SCAN": 4.04, "HSE06": 3.93, "DD-PBE0": 3.95, "HISS": 4.21, "HSE06, relaxed": 3.94}, {"member": "cell 6, site 72 (InGa2)", "r²SCAN": 4.44, "HSE06": 4.36, "DD-PBE0": 4.38, "HISS": 4.63, "HSE06, relaxed": 4.36}, {"member": "cell 7, site 124 (InGa2)", "r²SCAN": 4.31, "HSE06": 4.23, "DD-PBE0": 4.26, "HISS": 4.5, "HSE06, relaxed": 4.24}, {"member": "cell 8, site 137 (In2Ga2)", "r²SCAN": 4.26, "HSE06": 4.02, "DD-PBE0": 3.99, "HISS": 4.04, "HSE06, relaxed": 4.01}], "agreement": {"margin": 0.05, "all methods": {"on_each_member's_sign": {"agree": 8, "disagree": 0}, "on_each_pair's_order": {"agree": 23, "disagree": 2, "too_close_to_tell": 3}}, "HSE06 against r²SCAN": {"on_each_member's_sign": {"agree": 8, "disagree": 0}, "on_each_pair's_order": {"agree": 25, "disagree": 0, "too_close_to_tell": 3}, "mean_difference": -0.1, "mean_absolute_difference_as_percent_of_the_mean_size": 2.8, "mean_absolute_difference_in_changes_between_members_as_percent_of_their_mean_size": 18.0}, "DD-PBE0 against r²SCAN": {"on_each_member's_sign": {"agree": 8, "disagree": 0}, "on_each_pair's_order": {"agree": 24, "disagree": 1, "too_close_to_tell": 3}, "mean_difference": -0.09, "mean_absolute_difference_as_percent_of_the_mean_size": 2.8, "mean_absolute_difference_in_changes_between_members_as_percent_of_their_mean_size": 23.3}, "HISS against r²SCAN": {"on_each_member's_sign": {"agree": 8, "disagree": 0}, "on_each_pair's_order": {"agree": 23, "disagree": 2, "too_close_to_tell": 3}, "mean_difference": 0.0887, "mean_absolute_difference_as_percent_of_the_mean_size": 3.6, "mean_absolute_difference_in_changes_between_members_as_percent_of_their_mean_size": 40.1}, "HSE06, relaxed against r²SCAN": {"on_each_member's_sign": {"agree": 8, "disagree": 0}, "on_each_pair's_order": {"agree": 25, "disagree": 0, "too_close_to_tell": 3}, "mean_difference": -0.1, "mean_absolute_difference_as_percent_of_the_mean_size": 2.7, "mean_absolute_difference_in_changes_between_members_as_percent_of_their_mean_size": 17.6}}}, {"quantity": "the energy of filling the same site's vacancy from H₂, from charge 0 to 0, for each H and with electrons at the conduction edge, in eV", "methods_and_checks": ["Plane-wave PAW DFT, in periodic amorphous cells of about 72 metal atoms that a learned potential quenched and r²SCAN relaxed. r²SCAN found the structures, and the hybrids are single points there. DD-PBE0 has 1/ε∞ of exact exchange, and HISS is a double range-separated hybrid. \"HSE06, relaxed\" is no single point, but has each structure converged again in HSE06. At each charge DFT relaxed starting structures about the site, and for a full shell that stayed there a learned potential proposed more. The lowest form at the site was taken, which needn't be the lowest in the cell. Where hops were searched, it then settled, step by step, into any lower minimum that it reaches with its electrons kept, either over less than 0.2 eV or, if that minimum is no hop away, by a way no higher than its lowest hop. Values are for the settled form unless they say otherwise. At charge 0 only forms with both H on metals were searched, and others may lie lower. At +2, which was searched less widely, the pair is H₂, or one H on metal with a hydroxyl near it. A formation energy has the Fermi level at the conduction edge, counts O from ½O₂ and H from ½H₂ at rest, and has Kumagai and Oba's correction for a charge's images. A level (q/q′) is the Fermi level at which those charges tie. Levels are counted from the same method's conduction edge in the perfect cell, with its atoms at rest, so a negative one is in the gap and a positive one in the band. A site that has no such form, as one that traps nothing, has no value. From each method's conduction edge, 29 levels lay on average 0.57 eV higher in r²SCAN than in the RPA with G₀W₀'s edge, and 0.40 higher in HSE06 (19 and 14% of G₀W₀'s gap). DD-PBE0's and HISS's differed from the RPA's by 2 and 5% of it (root mean squares), though their gaps are 17% wider. In a larger sample r²SCAN's offset from the RPA was about 60% greater in Ga₂O₃ than in In-rich films, and HSE06's 35% (from seven and eight levels), so both probably understate a fall in levels with Ga. Shallow forms may ionise in a larger cell, and are commonest in films with little Ga. We found no measured thermodynamic level or formation energy of this defect in an amorphous film, so those and their trends with composition are unchecked. HSE06's gap of amorphous InGaZnO₄ is 21% under measured ones, and DD-PBE0's and HISS's are 8 to 9% over."], "members": [{"member": "cell 1, site 82 (In2GaZn)", "r²SCAN": 0.28, "HSE06": 0.39, "DD-PBE0": 0.36, "HISS": 0.26, "HSE06, relaxed": 0.39}, {"member": "cell 2, site 93 (InGa2)", "r²SCAN": 0.13, "HSE06": 0.19, "DD-PBE0": 0.16, "HISS": 0.09, "HSE06, relaxed": 0.19}, {"member": "cell 3, site 127 (InGa2Zn)", "r²SCAN": 0.11, "HSE06": 0.19, "DD-PBE0": 0.16, "HISS": 0.06, "HSE06, relaxed": 0.18}, {"member": "cell 4, site 168 (In2Ga)", "r²SCAN": 0.4, "HSE06": 0.44, "DD-PBE0": 0.41, "HISS": 0.32, "HSE06, relaxed": 0.45}, {"member": "cell 6, site 72 (InGa2)", "r²SCAN": 0.08, "HSE06": 0.11, "DD-PBE0": 0.08, "HISS": 0.01, "HSE06, relaxed": 0.11}, {"member": "cell 7, site 124 (InGa2)", "r²SCAN": 0.46, "HSE06": 0.5, "DD-PBE0": 0.49, "HISS": 0.44, "HSE06, relaxed": 0.5}, {"member": "cell 8, site 137 (In2Ga2)", "r²SCAN": 0.04, "HSE06": 0.04, "DD-PBE0": -0.01, "HISS": -0.15, "HSE06, relaxed": 0.03}], "agreement": {"margin": 0.05, "all methods": {"on_each_member's_sign": {"agree": 5, "disagree": 0, "too_close_to_tell": 2}, "on_each_pair's_order": {"agree": 15, "disagree": 0, "too_close_to_tell": 6}}, "HSE06 against r²SCAN": {"on_each_member's_sign": {"agree": 6, "disagree": 0, "too_close_to_tell": 1}, "on_each_pair's_order": {"agree": 16, "disagree": 0, "too_close_to_tell": 5}, "mean_difference": 0.0514, "mean_absolute_difference_as_percent_of_the_mean_size": 24.0, "mean_absolute_difference_in_changes_between_members_as_percent_of_their_mean_size": 21.7}, "DD-PBE0 against r²SCAN": {"on_each_member's_sign": {"agree": 6, "disagree": 0, "too_close_to_tell": 1}, "on_each_pair's_order": {"agree": 16, "disagree": 0, "too_close_to_tell": 5}, "mean_difference": 0.0214, "mean_absolute_difference_as_percent_of_the_mean_size": 16.7, "mean_absolute_difference_in_changes_between_members_as_percent_of_their_mean_size": 24.6}, "HISS against r²SCAN": {"on_each_member's_sign": {"agree": 5, "disagree": 0, "too_close_to_tell": 2}, "on_each_pair's_order": {"agree": 17, "disagree": 0, "too_close_to_tell": 4}, "mean_difference": -0.0671, "mean_absolute_difference_as_percent_of_the_mean_size": 31.3, "mean_absolute_difference_in_changes_between_members_as_percent_of_their_mean_size": 31.9}, "HSE06, relaxed against r²SCAN": {"on_each_member's_sign": {"agree": 6, "disagree": 0, "too_close_to_tell": 1}, "on_each_pair's_order": {"agree": 16, "disagree": 0, "too_close_to_tell": 5}, "mean_difference": 0.05, "mean_absolute_difference_as_percent_of_the_mean_size": 24.7, "mean_absolute_difference_in_changes_between_members_as_percent_of_their_mean_size": 22.2}}}, {"quantity": "the energy of filling the same site's vacancy from H₂, from charge +2 to 0, for each H and with electrons at the conduction edge, in eV", "methods_and_checks": ["Plane-wave PAW DFT, in periodic amorphous cells of about 72 metal atoms that a learned potential quenched and r²SCAN relaxed. r²SCAN found the structures, and the hybrids are single points there. DD-PBE0 has 1/ε∞ of exact exchange, and HISS is a double range-separated hybrid. \"HSE06, relaxed\" is no single point, but has each structure converged again in HSE06. At each charge DFT relaxed starting structures about the site, and for a full shell that stayed there a learned potential proposed more. The lowest form at the site was taken, which needn't be the lowest in the cell. Where hops were searched, it then settled, step by step, into any lower minimum that it reaches with its electrons kept, either over less than 0.2 eV or, if that minimum is no hop away, by a way no higher than its lowest hop. Values are for the settled form unless they say otherwise. At charge 0 only forms with both H on metals were searched, and others may lie lower. At +2, which was searched less widely, the pair is H₂, or one H on metal with a hydroxyl near it. A formation energy has the Fermi level at the conduction edge, counts O from ½O₂ and H from ½H₂ at rest, and has Kumagai and Oba's correction for a charge's images. A level (q/q′) is the Fermi level at which those charges tie. Levels are counted from the same method's conduction edge in the perfect cell, with its atoms at rest, so a negative one is in the gap and a positive one in the band. A site that has no such form, as one that traps nothing, has no value. From each method's conduction edge, 29 levels lay on average 0.57 eV higher in r²SCAN than in the RPA with G₀W₀'s edge, and 0.40 higher in HSE06 (19 and 14% of G₀W₀'s gap). DD-PBE0's and HISS's differed from the RPA's by 2 and 5% of it (root mean squares), though their gaps are 17% wider. In a larger sample r²SCAN's offset from the RPA was about 60% greater in Ga₂O₃ than in In-rich films, and HSE06's 35% (from seven and eight levels), so both probably understate a fall in levels with Ga. Shallow forms may ionise in a larger cell, and are commonest in films with little Ga. We found no measured thermodynamic level or formation energy of this defect in an amorphous film, so those and their trends with composition are unchecked. HSE06's gap of amorphous InGaZnO₄ is 21% under measured ones, and DD-PBE0's and HISS's are 8 to 9% over."], "members": [{"member": "cell 1, site 82 (In2GaZn)", "r²SCAN": 0.83, "HSE06": 0.72, "DD-PBE0": 0.27, "HISS": 0.3, "HSE06, relaxed": 0.7}, {"member": "cell 2, site 93 (InGa2)", "r²SCAN": 0.49, "HSE06": 0.35, "DD-PBE0": -0.09, "HISS": -0.06, "HSE06, relaxed": 0.32}, {"member": "cell 3, site 127 (InGa2Zn)", "r²SCAN": 0.53, "HSE06": 0.42, "DD-PBE0": -0.02, "HISS": 0.05, "HSE06, relaxed": 0.34}, {"member": "cell 4, site 168 (In2Ga)", "r²SCAN": -0.33, "HSE06": -0.51, "DD-PBE0": -0.96, "HISS": -0.91, "HSE06, relaxed": -0.52}, {"member": "cell 6, site 72 (InGa2)", "r²SCAN": 0.03, "HSE06": -0.1, "DD-PBE0": -0.55, "HISS": -0.5, "HSE06, relaxed": -0.14}, {"member": "cell 7, site 124 (InGa2)", "r²SCAN": -0.08, "HSE06": -0.29, "DD-PBE0": -0.75, "HISS": -0.82, "HSE06, relaxed": -0.35}, {"member": "cell 8, site 137 (In2Ga2)", "r²SCAN": 0.27, "HSE06": 0.07, "DD-PBE0": -0.39, "HISS": -0.43, "HSE06, relaxed": 0.0}], "agreement": {"margin": 0.05, "all methods": {"on_each_member's_sign": {"agree": 3, "disagree": 2, "too_close_to_tell": 2}, "on_each_pair's_order": {"agree": 20, "disagree": 0, "too_close_to_tell": 1}}, "HSE06 against r²SCAN": {"on_each_member's_sign": {"agree": 6, "disagree": 0, "too_close_to_tell": 1}, "on_each_pair's_order": {"agree": 20, "disagree": 0, "too_close_to_tell": 1}, "mean_difference": -0.154, "mean_absolute_difference_as_percent_of_the_mean_size": 42.2, "mean_absolute_difference_in_changes_between_members_as_percent_of_their_mean_size": 10.3}, "DD-PBE0 against r²SCAN": {"on_each_member's_sign": {"agree": 3, "disagree": 2, "too_close_to_tell": 2}, "on_each_pair's_order": {"agree": 20, "disagree": 0, "too_close_to_tell": 1}, "mean_difference": -0.604, "mean_absolute_difference_as_percent_of_the_mean_size": 165.2, "mean_absolute_difference_in_changes_between_members_as_percent_of_their_mean_size": 11.8}, "HISS against r²SCAN": {"on_each_member's_sign": {"agree": 3, "disagree": 2, "too_close_to_tell": 2}, "on_each_pair's_order": {"agree": 20, "disagree": 0, "too_close_to_tell": 1}, "mean_difference": -0.587, "mean_absolute_difference_as_percent_of_the_mean_size": 160.5, "mean_absolute_difference_in_changes_between_members_as_percent_of_their_mean_size": 22.7}, "HSE06, relaxed against r²SCAN": {"on_each_member's_sign": {"agree": 5, "disagree": 0, "too_close_to_tell": 2}, "on_each_pair's_order": {"agree": 20, "disagree": 0, "too_close_to_tell": 1}, "mean_difference": -0.199, "mean_absolute_difference_as_percent_of_the_mean_size": 54.3, "mean_absolute_difference_in_changes_between_members_as_percent_of_their_mean_size": 12.4}}}, {"quantity": "the barrier of the lowest hop found at charge 0 (from two H on metals to one H on metal and a hydroxyl), in eV", "methods_and_checks": ["Plane-wave PAW DFT, in periodic amorphous cells of about 72 metal atoms that a learned potential quenched and r²SCAN relaxed. r²SCAN found the structures, and the hybrids are single points there. DD-PBE0 has 1/ε∞ of exact exchange, and HISS is a double range-separated hybrid. \"HSE06, relaxed\" is no single point, but has each structure converged again in HSE06. At each charge DFT relaxed starting structures about the site, and for a full shell that stayed there a learned potential proposed more. The lowest form at the site was taken, which needn't be the lowest in the cell. Where hops were searched, it then settled, step by step, into any lower minimum that it reaches with its electrons kept, either over less than 0.2 eV or, if that minimum is no hop away, by a way no higher than its lowest hop. Values are for the settled form unless they say otherwise. At charge 0 only forms with both H on metals were searched, and others may lie lower. At +2, which was searched less widely, the pair is H₂, or one H on metal with a hydroxyl near it. A hop moves an O or H by over 1.5 Å to another site, or changes what an H is bonded to. It keeps any trapped electrons at every minimum and saddle on its way, and in r²SCAN has a barrier back of at least 0.15 eV. Its barrier is r²SCAN's highest saddle over the start, with no zero-point energy or correction for images. Where it has several, those within 0.1 eV of that one were tested too, and some lower ones, as where its prefactor is large. Its rate adds the waiting time over any of them that lengthens the wait by a quarter or more in some method. An untested one may still be the slowest. A rate is along that one way, and counts no time in any minimum but the start. A hop's end may fall further. A single hop may be undone, so these aren't the activation energies of diffusion. A hop is a site's lowest of its sort in r²SCAN, even where the defect would sooner ionise. A site has no value where none of that sort was converged, and may have none where its search suggests a lower one, so those that have one needn't be typical. Nor has it one in a method in which the hop is shallow, with a filled level at its start or a counted saddle over the conduction edge or within 0.3 eV of it. Against the RPA at the same structures, 36 barriers of defects with H were on average 12% lower in r²SCAN, and 7 to 8% in HSE06 and DD-PBE0, while HISS's scattered by 12%. For 24 of bare vacancies, the root mean square difference was 5% in HSE06 and DD-PBE0, 10% in r²SCAN and 14% in HISS. Converged again in cells eight times as large, in r²SCAN at the lower cutoff, 61 barriers moved by 0.10 eV (root mean square; 12% of their mean), and most where the defect rearranges the film widely. Nine more had saddles whose filled level lay over r²SCAN's conduction edge or within 0.3 eV of it, and at least four of those ionised. Even with their electrons kept at the defect, the nine fell by 25% on average (17% in HSE06 at those structures), and two by over 75%. We found no measured barrier or rate that is known to be this defect's, so these values are unchecked. Models of films' anneals and transistors' drift that were built on like calculations have missed their tests against measurements."], "members": [{"member": "cell 1, site 82 (In2GaZn)", "r²SCAN": 1.1, "HSE06": 1.12, "DD-PBE0": 1.15, "HISS": 1.31, "HSE06, relaxed": 1.13}, {"member": "cell 2, site 93 (InGa2)", "r²SCAN": 1.58, "HSE06": 1.6, "DD-PBE0": 1.64, "HISS": 1.81, "HSE06, relaxed": 1.6}, {"member": "cell 3, site 127 (InGa2Zn)", "r²SCAN": 1.3, "HSE06": 1.28, "DD-PBE0": 1.34, "HISS": 1.53, "HSE06, relaxed": 1.32}, {"member": "cell 4, site 168 (In2Ga)", "r²SCAN": 0.95, "HSE06": 0.94, "DD-PBE0": 0.96, "HISS": 1.02, "HSE06, relaxed": 0.95}, {"member": "cell 5, site 104 (InGa2)", "note": "Its defect led to a lower form of the cell.", "r²SCAN": 1.17, "HSE06": 1.25, "DD-PBE0": 1.31, "HISS": 1.56, "HSE06, relaxed": 1.25}, {"member": "cell 6, site 72 (InGa2)", "r²SCAN": 0.98, "HSE06": 1.08, "DD-PBE0": 1.15, "HISS": 1.34, "HSE06, relaxed": 1.07}, {"member": "cell 7, site 124 (InGa2)", "r²SCAN": 2.66, "HSE06": 2.74, "DD-PBE0": 2.82, "HISS": 3.12, "HSE06, relaxed": 2.69}], "agreement": {"margin": 0.05, "all methods": {"on_each_member's_sign": {"agree": 7, "disagree": 0}, "on_each_pair's_order": {"agree": 18, "disagree": 0, "too_close_to_tell": 3}}, "HSE06 against r²SCAN": {"on_each_member's_sign": {"agree": 7, "disagree": 0}, "on_each_pair's_order": {"agree": 18, "disagree": 0, "too_close_to_tell": 3}, "mean_difference": 0.0386, "mean_absolute_difference_as_percent_of_the_mean_size": 3.4, "mean_absolute_difference_in_changes_between_members_as_percent_of_their_mean_size": 9.2}, "DD-PBE0 against r²SCAN": {"on_each_member's_sign": {"agree": 7, "disagree": 0}, "on_each_pair's_order": {"agree": 18, "disagree": 0, "too_close_to_tell": 3}, "mean_difference": 0.09, "mean_absolute_difference_as_percent_of_the_mean_size": 6.5, "mean_absolute_difference_in_changes_between_members_as_percent_of_their_mean_size": 12.4}, "HISS against r²SCAN": {"on_each_member's_sign": {"agree": 7, "disagree": 0}, "on_each_pair's_order": {"agree": 18, "disagree": 0, "too_close_to_tell": 3}, "mean_difference": 0.279, "mean_absolute_difference_as_percent_of_the_mean_size": 20.0, "mean_absolute_difference_in_changes_between_members_as_percent_of_their_mean_size": 25.4}, "HSE06, relaxed against r²SCAN": {"on_each_member's_sign": {"agree": 7, "disagree": 0}, "on_each_pair's_order": {"agree": 20, "disagree": 0, "too_close_to_tell": 1}, "mean_difference": 0.0386, "mean_absolute_difference_as_percent_of_the_mean_size": 2.8, "mean_absolute_difference_in_changes_between_members_as_percent_of_their_mean_size": 6.1}}}, {"quantity": "the barrier of the lowest hop found at charge 0 (H moves among the metals), in eV", "methods_and_checks": ["Plane-wave PAW DFT, in periodic amorphous cells of about 72 metal atoms that a learned potential quenched and r²SCAN relaxed. r²SCAN found the structures, and the hybrids are single points there. DD-PBE0 has 1/ε∞ of exact exchange, and HISS is a double range-separated hybrid. \"HSE06, relaxed\" is no single point, but has each structure converged again in HSE06. At each charge DFT relaxed starting structures about the site, and for a full shell that stayed there a learned potential proposed more. The lowest form at the site was taken, which needn't be the lowest in the cell. Where hops were searched, it then settled, step by step, into any lower minimum that it reaches with its electrons kept, either over less than 0.2 eV or, if that minimum is no hop away, by a way no higher than its lowest hop. Values are for the settled form unless they say otherwise. At charge 0 only forms with both H on metals were searched, and others may lie lower. At +2, which was searched less widely, the pair is H₂, or one H on metal with a hydroxyl near it. A hop moves an O or H by over 1.5 Å to another site, or changes what an H is bonded to. It keeps any trapped electrons at every minimum and saddle on its way, and in r²SCAN has a barrier back of at least 0.15 eV. Its barrier is r²SCAN's highest saddle over the start, with no zero-point energy or correction for images. Where it has several, those within 0.1 eV of that one were tested too, and some lower ones, as where its prefactor is large. Its rate adds the waiting time over any of them that lengthens the wait by a quarter or more in some method. An untested one may still be the slowest. A rate is along that one way, and counts no time in any minimum but the start. A hop's end may fall further. A single hop may be undone, so these aren't the activation energies of diffusion. A hop is a site's lowest of its sort in r²SCAN, even where the defect would sooner ionise. A site has no value where none of that sort was converged, and may have none where its search suggests a lower one, so those that have one needn't be typical. Nor has it one in a method in which the hop is shallow, with a filled level at its start or a counted saddle over the conduction edge or within 0.3 eV of it. Against the RPA at the same structures, 36 barriers of defects with H were on average 12% lower in r²SCAN, and 7 to 8% in HSE06 and DD-PBE0, while HISS's scattered by 12%. For 24 of bare vacancies, the root mean square difference was 5% in HSE06 and DD-PBE0, 10% in r²SCAN and 14% in HISS. Converged again in cells eight times as large, in r²SCAN at the lower cutoff, 61 barriers moved by 0.10 eV (root mean square; 12% of their mean), and most where the defect rearranges the film widely. Nine more had saddles whose filled level lay over r²SCAN's conduction edge or within 0.3 eV of it, and at least four of those ionised. Even with their electrons kept at the defect, the nine fell by 25% on average (17% in HSE06 at those structures), and two by over 75%. We found no measured barrier or rate that is known to be this defect's, so these values are unchecked. Models of films' anneals and transistors' drift that were built on like calculations have missed their tests against measurements."], "members": [{"member": "cell 1, site 82 (In2GaZn)", "r²SCAN": 1.2, "HSE06": 1.25, "DD-PBE0": 1.28, "HISS": 1.41, "HSE06, relaxed": 1.25}, {"member": "cell 2, site 93 (InGa2)", "r²SCAN": 0.99, "HSE06": 1.06, "DD-PBE0": 1.09, "HISS": 1.28, "HSE06, relaxed": 1.07}, {"member": "cell 3, site 127 (InGa2Zn)", "r²SCAN": 1.22, "HSE06": 1.25, "DD-PBE0": 1.28, "HISS": 1.45, "HSE06, relaxed": 1.26}, {"member": "cell 4, site 168 (In2Ga)", "r²SCAN": 0.5, "HSE06": 0.54, "DD-PBE0": 0.58, "HISS": 0.71, "HSE06, relaxed": 0.55}, {"member": "cell 5, site 104 (InGa2)", "note": "Its defect led to a lower form of the cell.", "r²SCAN": 1.09, "HSE06": 1.14, "DD-PBE0": 1.17, "HISS": 1.26, "HSE06, relaxed": 1.14}, {"member": "cell 7, site 124 (InGa2)", "r²SCAN": 0.25, "HSE06": 0.17, "DD-PBE0": 0.13, "HISS": 0.01, "HSE06, relaxed": 0.18}, {"member": "cell 8, site 137 (In2Ga2)", "note": "In r²SCAN it would probably ionise first.", "r²SCAN": 1.59, "HSE06": 1.73, "DD-PBE0": 1.79, "HISS": 1.97, "HSE06, relaxed": 1.73}], "agreement": {"margin": 0.05, "all methods": {"on_each_member's_sign": {"agree": 6, "disagree": 0, "too_close_to_tell": 1}, "on_each_pair's_order": {"agree": 19, "disagree": 0, "too_close_to_tell": 2}}, "HSE06 against r²SCAN": {"on_each_member's_sign": {"agree": 7, "disagree": 0}, "on_each_pair's_order": {"agree": 20, "disagree": 0, "too_close_to_tell": 1}, "mean_difference": 0.0429, "mean_absolute_difference_as_percent_of_the_mean_size": 6.7, "mean_absolute_difference_in_changes_between_members_as_percent_of_their_mean_size": 13.2}, "DD-PBE0 against r²SCAN": {"on_each_member's_sign": {"agree": 7, "disagree": 0}, "on_each_pair's_order": {"agree": 20, "disagree": 0, "too_close_to_tell": 1}, "mean_difference": 0.0686, "mean_absolute_difference_as_percent_of_the_mean_size": 10.5, "mean_absolute_difference_in_changes_between_members_as_percent_of_their_mean_size": 18.3}, "HISS against r²SCAN": {"on_each_member's_sign": {"agree": 6, "disagree": 0, "too_close_to_tell": 1}, "on_each_pair's_order": {"agree": 19, "disagree": 0, "too_close_to_tell": 2}, "mean_difference": 0.179, "mean_absolute_difference_as_percent_of_the_mean_size": 25.3, "mean_absolute_difference_in_changes_between_members_as_percent_of_their_mean_size": 37.4}, "HSE06, relaxed against r²SCAN": {"on_each_member's_sign": {"agree": 7, "disagree": 0}, "on_each_pair's_order": {"agree": 20, "disagree": 0, "too_close_to_tell": 1}, "mean_difference": 0.0486, "mean_absolute_difference_as_percent_of_the_mean_size": 7.0, "mean_absolute_difference_in_changes_between_members_as_percent_of_their_mean_size": 12.5}}}, {"quantity": "the barrier of the lowest hop found at charge 0 (from two H on metals to H₂), in eV", "methods_and_checks": ["Plane-wave PAW DFT, in periodic amorphous cells of about 72 metal atoms that a learned potential quenched and r²SCAN relaxed. r²SCAN found the structures, and the hybrids are single points there. DD-PBE0 has 1/ε∞ of exact exchange, and HISS is a double range-separated hybrid. \"HSE06, relaxed\" is no single point, but has each structure converged again in HSE06. At each charge DFT relaxed starting structures about the site, and for a full shell that stayed there a learned potential proposed more. The lowest form at the site was taken, which needn't be the lowest in the cell. Where hops were searched, it then settled, step by step, into any lower minimum that it reaches with its electrons kept, either over less than 0.2 eV or, if that minimum is no hop away, by a way no higher than its lowest hop. Values are for the settled form unless they say otherwise. At charge 0 only forms with both H on metals were searched, and others may lie lower. At +2, which was searched less widely, the pair is H₂, or one H on metal with a hydroxyl near it. A hop moves an O or H by over 1.5 Å to another site, or changes what an H is bonded to. It keeps any trapped electrons at every minimum and saddle on its way, and in r²SCAN has a barrier back of at least 0.15 eV. Its barrier is r²SCAN's highest saddle over the start, with no zero-point energy or correction for images. Where it has several, those within 0.1 eV of that one were tested too, and some lower ones, as where its prefactor is large. Its rate adds the waiting time over any of them that lengthens the wait by a quarter or more in some method. An untested one may still be the slowest. A rate is along that one way, and counts no time in any minimum but the start. A hop's end may fall further. A single hop may be undone, so these aren't the activation energies of diffusion. A hop is a site's lowest of its sort in r²SCAN, even where the defect would sooner ionise. A site has no value where none of that sort was converged, and may have none where its search suggests a lower one, so those that have one needn't be typical. Nor has it one in a method in which the hop is shallow, with a filled level at its start or a counted saddle over the conduction edge or within 0.3 eV of it. Against the RPA at the same structures, 36 barriers of defects with H were on average 12% lower in r²SCAN, and 7 to 8% in HSE06 and DD-PBE0, while HISS's scattered by 12%. For 24 of bare vacancies, the root mean square difference was 5% in HSE06 and DD-PBE0, 10% in r²SCAN and 14% in HISS. Converged again in cells eight times as large, in r²SCAN at the lower cutoff, 61 barriers moved by 0.10 eV (root mean square; 12% of their mean), and most where the defect rearranges the film widely. Nine more had saddles whose filled level lay over r²SCAN's conduction edge or within 0.3 eV of it, and at least four of those ionised. Even with their electrons kept at the defect, the nine fell by 25% on average (17% in HSE06 at those structures), and two by over 75%. We found no measured barrier or rate that is known to be this defect's, so these values are unchecked. Models of films' anneals and transistors' drift that were built on like calculations have missed their tests against measurements."], "members": [{"member": "cell 1, site 82 (In2GaZn)", "r²SCAN": 1.62, "HSE06": 1.76, "DD-PBE0": 1.83, "HISS": 2.09, "HSE06, relaxed": 1.76}, {"member": "cell 2, site 93 (InGa2)", "HSE06": 1.39, "DD-PBE0": 1.44, "HISS": 1.59, "HSE06, relaxed": 1.39}, {"member": "cell 3, site 127 (InGa2Zn)", "r²SCAN": 1.04, "HSE06": 1.09, "DD-PBE0": 1.15, "HISS": 1.34, "HSE06, relaxed": 1.09}, {"member": "cell 4, site 168 (In2Ga)", "r²SCAN": 1.18, "HSE06": 1.33, "DD-PBE0": 1.41, "HISS": 1.66, "HSE06, relaxed": 1.32}, {"member": "cell 5, site 104 (InGa2)", "note": "Its defect led to a lower form of the cell.", "r²SCAN": 1.45, "HSE06": 1.52, "DD-PBE0": 1.58, "HISS": 1.71, "HSE06, relaxed": 1.52}, {"member": "cell 6, site 72 (InGa2)", "r²SCAN": 1.08, "HSE06": 1.19, "DD-PBE0": 1.26, "HISS": 1.45, "HSE06, relaxed": 1.18}, {"member": "cell 7, site 124 (InGa2)", "r²SCAN": 1.27, "HSE06": 1.46, "DD-PBE0": 1.55, "HISS": 1.79, "HSE06, relaxed": 1.47}, {"member": "cell 8, site 137 (In2Ga2)", "note": "In r²SCAN it would probably ionise first.", "HSE06": 1.68, "DD-PBE0": 1.76, "HISS": 2.02, "HSE06, relaxed": 1.67}], "agreement": {"margin": 0.05, "all methods": {"on_each_member's_sign": {"agree": 8, "disagree": 0}, "on_each_pair's_order": {"agree": 24, "disagree": 2, "too_close_to_tell": 2}}, "DD-PBE0 against HSE06": {"on_each_member's_sign": {"agree": 8, "disagree": 0}, "on_each_pair's_order": {"agree": 26, "disagree": 0, "too_close_to_tell": 2}, "mean_difference": 0.07, "mean_absolute_difference_as_percent_of_the_mean_size": 4.9, "mean_absolute_difference_in_changes_between_members_as_percent_of_their_mean_size": 5.7}, "HISS against HSE06": {"on_each_member's_sign": {"agree": 8, "disagree": 0}, "on_each_pair's_order": {"agree": 25, "disagree": 2, "too_close_to_tell": 1}, "mean_difference": 0.279, "mean_absolute_difference_as_percent_of_the_mean_size": 19.5, "mean_absolute_difference_in_changes_between_members_as_percent_of_their_mean_size": 25.8}, "HSE06, relaxed against HSE06": {"on_each_member's_sign": {"agree": 8, "disagree": 0}, "on_each_pair's_order": {"agree": 27, "disagree": 0, "too_close_to_tell": 1}, "mean_difference": -0.0025, "mean_absolute_difference_as_percent_of_the_mean_size": 0.4, "mean_absolute_difference_in_changes_between_members_as_percent_of_their_mean_size": 2.8}, "r²SCAN against HSE06": {"on_each_member's_sign": {"agree": 6, "disagree": 0}, "on_each_pair's_order": {"agree": 14, "disagree": 0, "too_close_to_tell": 1}, "mean_difference": -0.118, "mean_absolute_difference_as_percent_of_the_mean_size": 8.5, "mean_absolute_difference_in_changes_between_members_as_percent_of_their_mean_size": 21.7}}}]}